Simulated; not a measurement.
{"formula": "Na4DySc3Te8", "space_group": "R-3m", "property": "band gap", "method": {"name": "HSE06, without phonons or spin–orbit coupling, but for the values that name the coupling", "program": "our DFT code", "known_error": "In our tests on six semiconductors with 4f electrons in the core, HSE06's gap was narrower than the measured one, mostly an edge of absorption, by 0.35 eV on average and by up to 0.6."}, "notes": ["Whether the gap is direct is left open, since the calculated cell is nearly 4 copies of a smaller one, whose bands it folds together.", "Real 4f levels can lie within the gap, and absorb light below it.", "The remaining notes are on the crystal's structure and ground state.", "Dy is calculated as trivalent, with its 4f electrons held in the core, so their moment and levels are left out. Its PAW file is pslibrary's, regenerated with an added f projector that was set by agreement with VASP.", "The ground state's values with spin–orbit coupling are our DFT code's without it, plus the changes that VASP finds in r²SCAN, since our DFT code can't add it with our PAW files that hold 4f electrons in the core."], "caution": "The crystal's structure or ground state is in some doubt; see the notes after the results.", "values": {"band_gap_eV": 1.48, "gap_type": null, "least_direct_gap_eV": null, "band_gap_with_spin_orbit_eV": 1.18}, "structure": {"cell": {"a": 8.517, "c": 22.224}, "sites": [["Na", "3a", 0, 0, 0], ["Na", "9e", 0.5, 0, 0], ["Dy", "3b", 0, 0, 0.5], ["Sc", "9d", 0.5, 0, 0.5], ["Te", "6c", 0, 0, 0.2405], ["Te", "18h", 0.162, 0.838, 0.0908]], "relaxed_in": "r²SCAN+rVV10", "starting_structure": "a calculated one from the Alexandria database"}, "ground_state": {"method": "r²SCAN+rVV10", "program": "our DFT code", "energy_above_hull_meV_per_atom": 6, "band_gap_eV": 1.04, "band_gap_with_spin_orbit_eV": 0.74, "magnetic_order_without_4f_moments": "none"}, "notes_on_the_results": {"notes": ["The gap with spin–orbit coupling is HSE06's, less the 0.30 eV that the coupling takes from the gap in VASP's r²SCAN on this structure. That is only an estimate, and may be too wide, since VASP's band edges weren't searched for. The coupling can't be added in our DFT code, since our PAW files with 4f electrons in the core are only scalar-relativistic.", "The remaining notes are on the crystal's structure and ground state.", "The ground state's band edges weren't searched for again with spin–orbit coupling, so its gap with that may be too wide."]}, "run_times": {"this_property": ["Our DFT code, HSE06 single point with band energies (16 atoms, 50 k-points, bands at 2 k-points): 4.3 min on 16 vCPUs (Intel Xeon)."]}}